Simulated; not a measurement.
{"step": "SiH4* + Cl* → SiH3* + HCl*", "face": "NiSi₂(111)", "about": "Part of a network of reactions for the thermal atomic layer deposition of NiSi2 on itself. The slab was cut from the crystal at rev-vdW-DF2's lattice (a = 5.437 Å), and is 10.9 Å thick, with its lowest 50% of atoms held and Si outermost. In rev-vdW-DF2 it had the lowest surface energy of 18 endings of 9 low-index faces that aren't polar, each in its smallest cell, at chemical potentials midway between those of the film's equilibria with its two neighbouring solids. In rev-vdW-DF2's tests of this slab with Cl, CO and an adatom, a finer k-mesh than the energies' moved an energy of adsorption by up to 0.02 eV (2.5%), a wider cell (where the site was the same) by 0.009 eV (1.1%), and more held layers by 0.01 eV (1.2%), where the percentages are of those energies' mean size.", "method": "Plane-wave PAW DFT in our DFT code. rev-vdW-DF2 made the structures and vibrations, from starts that learned potentials proposed, and r²SCAN+rVV10, optB88-vdW and RPBE are single points on those structures. optB88-vdW is close kin to rev-vdW-DF2, so their agreement shows little, and RPBE has no dispersion, so it binds large fragments too weakly. A star marks what is adsorbed. Each fragment is alone in its cell on a clean face, where a film that grows is crowded and rough. Energies are electronic, with no zero-point energy unless they say so. The slab is Ni36Si72, with its lowest 54 atoms held, in a cell of 1.15 nm² by 27.5 Å, with a dipole correction. Its k-mesh is 2×2 shifted for structures and 3×3 shifted for energies, which are extrapolated from a Gaussian smearing of 0.2 eV. Each energy had a search for lower electronic states. rev-vdW-DF2's also tested for a magnet, and the other methods have spin only where it found one. Wavenumbers are with the slab held still, so by the reduced mass the stretch of a bond to one of its atoms is too low, by up to about half where that atom is much the lighter. Reactants and products are each at their lowest found, and apart, from runs that aren't among those timed here. For a metal complex that any cycle doses, a whole silane, H2, O2, O3 and N2O, that is only among the forms in which it lands from the gas. Atoms count as bonded within 1.22 times the sum of their covalent radii plus 0.1 Å, and hollows of different stacking aren't told apart.", "search": "The learned potential PET-MAD began 36 scans and 80 guesses with the bonds half made, and refined the lowest. Another learned potential climbed from 32 copies of the lowest tops. DFT tried 1 of the lowest paths, and a lower one may exist. Moves between sites and conformers are taken to be faster than the step. One calculator jumped between all these structures, which is the likely cause of any warning on its trajectory's energy.", "known_errors": ["Against 15 barriers of small molecules on Ru, Rh, Ir and NiAl, derived from measurements (three are those of functionals that match molecular beams, one of them RPBE), the mean absolute error was 0.41 eV (46% of the mean size) in rev-vdW-DF2, 0.50 (55%) in r²SCAN+rVV10, 0.35 (39%) in optB88-vdW and 0.16 (18%) in RPBE. On average rev-vdW-DF2 put the 7 from the gas 0.56 eV (77%) too low, the 5 splittings on the surface 0.29 eV (31%) too low and the 3 recombinations 0.28 eV (22%) too high. In rev-vdW-DF2, 29 differences between them of over 0.2 eV (0.87 on average) were 58% off, and 86% had the right sign. So rev-vdW-DF2 missed our pass mark (0.2 eV and 25%, with differences under 50% off and 85% right in sign). RPBE met it. Trends between faces are barely tested. No measured case had a halogen, a precursor or a large ligand, or was on Mo or a silicide.", "A random 162 steps were searched again on PET-MAD alone, about three times as hard and from another seed. In rev-vdW-DF2 its top was over 0.1 eV lower (about 14% of a typical barrier) in 24, and that much higher in 11. Only 10 of the lower ones were converged saddles that lead to the products, and those were at most 0.5 eV lower.", "As a test of the program alone, VASP made r²SCAN+rVV10 single points on the same structures for 1099 steps of smaller fragments without spin. Its barriers differed from our DFT code's by a mean 0.004 eV (0.6% of their mean size), and by at most 0.03."], "outcome": "On the lowest proposed path DFT couldn't converge this step's saddle, so the barrier is only an estimate, which may be too high or too low. The top is no stationary point: DFT relaxed it with its reacting coordinates held where PET-MAD's path was highest, and with springs on any other bond within the adsorbate that was about to part. Its distances from the slab were held too, as a first relaxation slid away from that point or was otherwise unsound. ", "reaction_energy_eV": {"rev-vdW-DF2": 0.66, "r²SCAN+rVV10": 0.66, "optB88-vdW": 0.73, "RPBE": 0.64, "range": "0.09 eV, 13% of their mean size (0.07 eV without RPBE)", "signs": "agree"}, "in_rev-vdW-DF2": {"apart": {"SiH4*": "no bond to the slab", "Cl*": "Cl to 1 Si", "HCl*": "no bond to the slab", "SiH3*": "Si to 1 Si"}, "at_the_top": {"bonds_to_the_slab_Å": {"Si1–Si(s)": [2.35], "H2–Ni(s)": [1.68], "Cl6–Si(s)": [2.22]}, "own_bonds_Å": {"Si1–H3": 1.5, "Si1–H4": 1.49, "Si1–H5": 1.51, "H2–Cl6": 1.63}, "bader_charge_e": -0.48, "bader_charges_e": {"Si1": 1.98, "H2": 0.06, "H3": -0.64, "H4": -0.65, "H5": -0.65, "Cl6": -0.58}, "work_function_eV": {"clean": 4.74, "with_it": 4.77}, "d_band_centre_of_the_bonded_atoms_when_clean_eV": -2.67, "largest_move_of_a_slab_atom_Å": 0.13, "wavenumbers_cm-1": "125i 111i 78 119 150 207 236 282 460 490 664 786 816 845 916 2071 2080 2147", "structure_Å": "Si1 0.00 0.00 2.04; H2 3.66 0.94 0.95; H3 -1.13 -0.96 1.80; H4 -0.53 1.32 2.47; H5 0.82 -0.57 3.17; Cl6 4.60 0.34 2.15; Si(s) 1.21 0.05 0.02; Ni(s) 3.19 1.13 -0.65; Si(s) 5.15 0.02 0.02"}}, "notes": ["SiH4* is taken as it lands from the gas, with no full bond from its Si to the slab. A form with one may be much lower, and may be the one in which it lands on another face."], "run_times": ["a search for a fragment's poses with the learned potential PET-MAD (113 atoms): 165 s on 16 vCPUs (AMD EPYC).", "a search for a step's saddles with the learned potential PET-MAD (114 atoms): 4,712 s on 16 vCPUs (AMD EPYC).", "rev-vdW-DF2 search for a saddle and its ends in our DFT code, with the learned potential PET-MAD choosing the steps (114 atoms): 3,183 s on 16 vCPUs (AMD EPYC).", "rev-vdW-DF2 relaxation of a slab in our DFT code (108 atoms): 33 s on 16 vCPUs (AMD EPYC).", "rev-vdW-DF2 single point on a slab in our DFT code, with a search for lower electronic states, 3 runs (108 to 114 atoms): 26 to 417 s each on 16 vCPUs (AMD EPYC).", "r²SCAN+rVV10 single point on a slab in our DFT code, with a search for lower electronic states, 2 runs (108 to 114 atoms): 128 to 155 s each on 16 vCPUs (AMD EPYC).", "optB88-vdW single point on a slab in our DFT code, with a search for lower electronic states, 2 runs (108 to 114 atoms): 47 to 164 s each on 16 vCPUs (AMD EPYC, Intel Xeon).", "RPBE single point on a slab in our DFT code, with a search for lower electronic states, 2 runs (108 to 114 atoms): 45 to 58 s each on 16 vCPUs (AMD EPYC, Intel Xeon).", "searches for saddles and their ends with a learned potential, and not DFT (114 atoms): 20 s on one shared H100.", "rev-vdW-DF2 relaxation of a held top in our DFT code, with the learned potential PET-MAD choosing the steps (114 atoms): 131 s on 16 vCPUs (AMD EPYC).", "rev-vdW-DF2 force constants of an adsorbate by finite differences in our DFT code (114 atoms): 798 s on 16 vCPUs (Intel Xeon)."]}